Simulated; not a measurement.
{"formula": "AgInTeSe", "space_group": "Cc", "property": "orbital make-up of the electronic states", "method": {"name": "r²SCAN+rVV10, with Löwdin's projections of the states", "program": "our DFT code", "known_error": "In our tests on 61 crystals, our DFT code and VASP agreed within 0.05 eV on a centre and 1 point on a share nine times in ten, but another choice of orbitals often changes a share by 10 to 60% of itself, and typically moves a centre by 0.1 eV, or by 0.3 for an early metal's d and 0.7 for a metal's p."}, "notes": ["Our DFT code projects the states on free atoms' orbitals, made orthogonal by Löwdin's method, and our own script averages over energy, so counts and shares are approximate.", "A shell's centre is the mean energy of the middle 80% of its filled states, over all its element's atoms, and its marks are the means around their 10% and 90% points. Its count includes its share of the bonds, so a formally empty shell has one too.", "Energies are from the valence-band top, and states are counted down to −12 eV, or −17 for In 5s, In 5p, Te 5s, Te 5p and Se 4p. A shell may have gaps between its marks, so its centre is a mean and needn't be a level. Weight in a distant band can pull a mark far out, and the centre too.", "The shares of the highest filled and the lowest empty state are means over any states that are degenerate with them. Those within 0.3 eV can differ, since a flatter band nearby can outweigh that state.", "The rest of the states lies in shells that aren't named, such as most elements' outer s, or in no orbital, as between the atoms. At the lowest empty state it is so large that the named shells are a poor description. Most metals' empty p shells aren't projected on, so their neighbours' counts and shares take in part of that weight.", "These states are calculated without spin–orbit coupling, which would split In 5p, Se 4p and Te 5p, and could mix or swap the make-up of the band edges.", "The remaining notes are on the crystal's structure and ground state.", "The ground state's two gaps alone don't show whether spin–orbit coupling has inverted the bands.", "r²SCAN+rVV10 puts Cu's and Ag's filled d levels too high, so such a compound's gap is typically 0.6 to 1.1 eV too narrow, and can close.", "With spin–orbit coupling a gap in r²SCAN+rVV10 is usually too narrow, unless the bands are inverted, so it needn't be nearer the real one than the gap without."], "caution": "Some of these results are doubtful; see the notes after them.", "structure": {"cell": {"a": 8.888, "b": 8.899, "c": 7.527, "beta": 125.23}, "sites": [["Ag", "4a", 0, 0.1396, 0], ["In", "4a", 0.0198, 0.383, 0.4984], ["Te", "4a", 0.135, 0.1214, 0.7482], ["Se", "4a", 0.1362, 0.3796, 0.2495]], "relaxed_in": "r²SCAN+rVV10", "starting_structure": "a calculated one from the Open Quantum Materials Database"}, "values": {"filled_shells": {"Ag 4d": {"electrons_per_atom": 9.9, "centre_eV": -3.59, "lower_mark_eV": -4.4, "upper_mark_eV": -1.8}, "In 5s": {"electrons_per_atom": 1.1, "centre_eV": -6.22, "lower_mark_eV": -12.0, "upper_mark_eV": -3.3}, "In 5p": {"electrons_per_atom": 1.6, "centre_eV": null, "lower_mark_eV": null, "upper_mark_eV": -1.6}, "Te 5s": {"electrons_per_atom": 1.7, "centre_eV": -11.14, "lower_mark_eV": -11.5, "upper_mark_eV": -7.7}, "Te 5p": {"electrons_per_atom": 4.5, "centre_eV": -2.51, "lower_mark_eV": -5.0, "upper_mark_eV": -0.6}, "Se 4p": {"electrons_per_atom": 4.7, "centre_eV": -3.01, "lower_mark_eV": -5.4, "upper_mark_eV": -0.9}}, "shares_within_0.3_eV_of_the_valence_band_top_percent": {"Te 5p": 48, "Se 4p": 29, "Ag 4d": 19, "In 5p": 2, "the rest": 3}, "shares_within_0.3_eV_of_the_conduction_band_bottom_percent": {"In 5s": 29, "Te 5p": 13, "Se 4p": 10, "Te 5s": 10, "Ag 4d": 2, "In 5p": 1, "the rest": 36}, "shares_of_the_highest_filled_state_percent": {"Te 5p": 48, "Se 4p": 31, "Ag 4d": 19, "In 5p": 1, "the rest": 2}, "shares_of_the_lowest_empty_state_percent": {"In 5s": 32, "Te 5s": 11, "Te 5p": 8, "Se 4p": 5, "In 5p": 1, "the rest": 43}}, "ground_state": {"method": "r²SCAN+rVV10", "program": "our DFT code", "energy_above_hull_meV_per_atom": 7, "magnetic_order": "none"}, "notes_on_the_results": {"notes": ["Part of In 5p lies far down, among the s bands, which pull its lower mark down to −12.4 eV, and can pull its centre too, which comes out at −4.93 eV, so neither is given as a value.", "At the conduction-band bottom the band is so light that few k-points lie near it, so the shares within 0.3 eV of it may be off by 10 points."]}, "run_times": {"this_property": ["Our DFT code, r²SCAN+rVV10 single point with density of states (8 atoms, 5×5×5 k-mesh, 900-point k-mesh for the density of states): 45 s on 16 vCPUs (AMD EPYC)."]}}